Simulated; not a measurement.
{"formula": "WRhIr", "space_group": "P2_1/m", "property": "Mössbauer parameters", "of": {"nucleus": "193Ir"}, "method": {"name": "r²SCAN", "program": "dft", "known_error": "These runs use's own PAW data, which differ from the ground state's."}, "notes": ["Spin–orbit coupling is left out, which can move the gradients at and beside W and Ir. In our tests it moved some heavy elements' by next to nothing, and Bi's in Bi₂Se₃ by over half."], "structure": {"cell": {"a": 4.772, "b": 4.353, "c": 4.794, "beta": 119.45}, "sites": [["W", "2e", 0.1718, 0.25, 0.1773], ["Rh", "2e", 0.4916, 0.25, 0.8353], ["Ir", "2e", 0.8308, 0.25, 0.4955]], "relaxed_in": "r²SCAN", "starting_structure": "a calculated one from the Alexandria database"}, "values": {"sites": {"Ir": {"isomer_shift_mm_per_s": 0.88, "quadrupole_splitting_mm_per_s": 1.04, "Vzz_1e21_V_per_m2": 6.14, "asymmetry": 0.8, "Vzz_axis": "at 54° to its shortest bond (to Rh)"}}}, "ground_state": {"method": "r²SCAN", "program": "dft", "energy_above_hull_meV_per_atom": 41, "magnetic_order": "none"}, "notes_on_the_results": {"notes": ["The parameters are for atoms at rest. Velocities are for the γ ray of 73 keV. The splitting has the sign of eQVzz, for the ground level's tabulated quadrupole moment Q of +751 mb (Stone, IAEA, INDC(NDS)-0833, 2021).", "By Löwdin's projections in the DFT code, Ir's d orbitals hold 7.86 electrons, and dxy + dx²−y² − (dxz + dyz)/2 − dz² is +0.02, with z along the axis of Vzz. These counts move charge from anions to cations, so they compare only between sites with like neighbours, and to about 0.03 electron. A positive imbalance makes Vzz more positive, but uneven p orbitals, which aren't counted, often outweigh it.", "The isomer shift is against Ir metal, from the density at the nucleus by a straight line that is fitted to the measured shifts of 7 sites. So few sites make the known error itself unsure, and five of them are complex ions, which we calculated in salts of our own choice."]}, "run_times": {"this_property": ["r²SCAN single point with electric field gradients (6 atoms, 4,896 k-points): 38 s on 16 vCPUs (Intel Xeon).", "r²SCAN single point with electric field gradients on a coarser k-mesh as a check (6 atoms, 2,184 k-points): 35 s on 4 vCPUs (Intel Xeon).", "r²SCAN single point (6 atoms, 960 k-points): 22 s on 4 vCPUs (AMD EPYC).", "Together these used 14 vCPU-minutes."]}}